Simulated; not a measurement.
{"formula": "SrCaLa2", "space_group": "P4mm", "property": "altermagnetism and spin splitting", "method": {"name": "r²SCAN", "program": "dft", "known_error": "Its classing of a given order agreed with a second analysis for all 137 antiferromagnets in our tests, so it is as sure as the calculated order and structure."}, "notes": ["The remaining notes are on the crystal's structure and ground state.", "r²SCAN can give a metal moments that are too large, or that the real one lacks, and can choose the wrong order."], "caution": "The crystal's structure or ground state is in some doubt; see the notes after the results.", "structure": {"cell": {"a": 3.887, "c": 11.481}, "sites": [["Sr", "1a", 0, 0, 0], ["Ca", "1b", 0.5, 0.5, 0.2742], ["La", "1a", 0, 0, 0.5153], ["La", "1b", 0.5, 0.5, 0.7271]], "relaxed_in": "r²SCAN", "starting_structure": "a calculated one from the Alexandria database"}, "values": {"is_altermagnet": false, "largest_spin_moment_within_a_sphere_μB": 0.06}, "ground_state": {"method": "r²SCAN", "program": "dft", "energy_above_hull_meV_per_atom": 50, "magnetic_order": "antiferromagnetic"}, "notes_on_the_results": {"notes": ["In the calculated order, spins are opposed in half of the La2–La2 pairs at 3.89 Å and in all at 5.50 Å. An element's sites are numbered as they come in the structure. The real crystal's pattern can be another.", "It isn't an altermagnet, since a translation takes one spin's atoms to the other's, which makes the two spins' bands the same at every k-point. None of the orders that were searched is one.", "The remaining notes are on the crystal's structure and ground state.", "Relaxing the crystal in its magnetic order failed or led to another order, so its structure is not its own minimum."]}}